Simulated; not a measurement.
{"formula": "BaSrMnS3", "space_group": "Pnma", "property": "effective masses", "method": {"name": "r²SCAN+rVV10 without spin–orbit coupling or phonons, as the bare bands' conductivity masses, averaged over each edge's carriers at 300 K", "program": "The DFT code and BoltzTraP2 26.3.1", "known_error": "We have no test on magnets or on bands as narrow as its holes', whose masses depend strongly on the functional, and whose real carriers often hop as small polarons."}, "notes": ["A carrier's mass is the harmonic mean over directions.", "The distance to the next band is the least at one k-point, among the states within 0.1 eV of the edge.", "The masses are averaged over magnetic domains.", "The moments are held in their order, which a real crystal may have lost at 300 K. Another order, even of nearly the same energy, can halve or double a heavy mass.", "The remaining notes are on the crystal's structure and ground state.", "Without a U, the gap in r²SCAN+rVV10 of a compound with moments on an open d shell can be several times too narrow.", "r²SCAN+rVV10 can choose the wrong magnetic order, or give one to a crystal that really has none."], "structure": {"cell": {"a": 8.711, "b": 4.268, "c": 16.309}, "sites": [["Ba", "4c", 0.0788, 0.25, 0.208], ["Sr", "4c", 0.2482, 0.25, 0.9559], ["Mn", "4c", 0.1234, 0.25, 0.6298], ["S", "4c", 0.1847, 0.25, 0.7741], ["S", "4c", 0.3671, 0.25, 0.5629], ["S", "4c", 0.4999, 0.25, 0.0978]], "relaxed_in": "r²SCAN+rVV10", "starting_structure": "a calculated one from the Open Quantum Materials Database"}, "values": {"electron_mass_mₑ": 0.65, "electron_masses_by_direction_mₑ": {"along b": 0.52, "along a": 0.64, "along c": 0.86}, "electron_density_of_states_mass_mₑ": 0.64, "effective_density_of_conduction_states_at_300_K_per_cm3": 1.3e+19, "distance_to_the_next_conduction_band_of_its_spin_eV": 0.14, "hole_mass_mₑ": 9.8, "hole_masses_by_direction_mₑ": {"along c": 6.6, "along a": 8.9, "along b": 24}, "hole_density_of_states_mass_mₑ": 7.0, "effective_density_of_valence_states_at_300_K_per_cm3": 4.7e+20, "distance_to_the_next_valence_band_of_its_spin_eV": 0.0}, "ground_state": {"method": "r²SCAN+rVV10", "program": "dft", "energy_above_hull_meV_per_atom": 29, "magnetic_order": "antiferromagnetic"}, "notes_on_the_results": {"notes": ["The magnetic cell is twice as large as the crystal's primitive cell. That folds the bands, so the next band can be the same one, brought from another wavevector."]}, "run_times": {"this_property": ["r²SCAN+rVV10 single point with band energies, 9 runs (48 atoms, 36 k-points, spin-polarised): from 86 s (bands at 20 k-points) to 5.5 min (bands at 160 k-points) on 16 vCPUs (AMD EPYC), summing to 36 min.", "BoltzTraP2, band interpolation and Boltzmann transport (48 atoms, 28 bands, 456 irreducible k-points): 14 s on 4 vCPUs (Intel Xeon).", "Together these used 9.7 vCPU-hours."]}}